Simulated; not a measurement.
{"reaction": "[Ga(C₃H₄N₂)₂(H₂O)₄]³⁺ ⇌ [Ga(C₃H₄N₂)₂(OH)(H₂O)₃]²⁺ + H⁺", "what": "Loss of a proton from Ga(III) with 2 × pyrazole, at a net charge of +3", "ligand": {"name": "pyrazole", "as_a_neutral_molecule": "C₃H₄N₂", "SMILES_without_its_movable_protons,_and_with_its_donors_numbered": "c1cc[n-:1][n:2]1"}, "about": "An equilibrium in water at 25 °C and infinite dilution, of the sort that decides what wet etches, cleans and polishes dissolve and keep in solution. A complex here has one central atom, and is given in its lowest form found, with whatever number of bound waters that has. Ions and ligands are crossed to fill series, so many of these species would really precipitate, polymerise or react further, or form too slowly to be seen, and none of that is considered.", "series": ["Loss of a proton from M(III) with 2 × pyrazole, at a net charge of +3", "Loss of a proton from Ga(III) with 2 × L, at a net charge of +3", "Loss of a proton from Ga(III) with n × pyrazole, at a net charge of +3", "Loss of a proton from Ga(III) with 2 × pyrazole, at a net charge of q"], "method": {"solvent": "There are two models of the water, both inside a continuum. The fuller one gives each solute 12 explicit outer waters, beyond any that are bound to its centre. The other has no outer waters. The continuum has no hydrogen bonds, and hydrates small or highly charged ions too weakly, so without outer waters a reaction that neutralises charge is often too favourable by many powers of ten.", "structures": "The learned potential OrbMol-v2, with a cheap continuum and corrections from DFT, searched the number of bound waters, the donors, the protons' places, the shape and the conformation. The lowest forms were then relaxed in B3LYP-D4 by PySCF, in C-PCM water with SMD's radii, with def2-SVP on H to F, def2-TZVP on heavier atoms (less the main groups' f functions), and diffuse functions on N, chalcogens and halogens. They were ranked by their free energy in ωB97M-V, the main method, less 8 kJ/mol for each bound water, which is our estimate of its gain from outer waters. The lowest was given outer waters, as were any close second and any likely form with one or two more bound waters, which may last only among outer ones. The lowest of those was then taken, by that method and the potential's vibrations, or by DFT's own where those were in doubt. It's used in every method. The model with no outer waters uses the form from which that cluster was begun, which needn't be its own lowest. Except under its clusters, a species is described below as it is with no outer waters.", "outer_waters": "The learned potential searched about 250 arrangements of the outer waters on that form, and B3LYP-D4 relaxed the whole of the likeliest cluster in which the solute keeps its protons and ligands. Its vibrations are from one-sided differences of DFT's forces, less the potential's estimate of their anharmonic error. A solute X has the chemical potential of X(H₂O)₁₂, less that of (H₂O)₁₂ at a twelfth of the liquid's concentration. One minimum so stands for the liquid's many arrangements. Bound waters may come off as it relaxes, which leaves more than 12 outer ones, and those further ones are subtracted at water's own chemical potential. The solute's conformation isn't searched again among the waters, so it may keep an inner hydrogen bond that they would really open. A free ligand, or an ion with only water's ligands, usually has the mean of two or three independent searches. Any CCSD(T) value with outer waters is ωB97M-V's, plus what CCSD(T) changes in the reaction without them, in which each proton is for this counted as H₃O⁺ less H₂O. There is none if a species has another form among the waters.", "free_energies": "All methods share the terms for nuclear motion: a rigid rotor with B3LYP-D4's unscaled harmonic vibrations, from differences of its forces, with Grimme's free-rotor entropy for modes under about 100 cm⁻¹. Small imaginary wavenumbers, which waters' nearly free turns often give, count as real. The terms include the spin's multiplicity and the symmetry number, which for a complex and its clusters is that of its donors on the nearest ideal polyhedron, halved if it's chiral and its ligand isn't. A linear complex has the whole molecule's, if that is larger. Other forms, conformers and orbital degeneracy aren't counted. Solutes are at 1 mol/L, and water is the pure liquid.", "energies": "Final energies are single points by PySCF, in the def2-TZVPD basis with density fitting, in SMD's continuum of water at 25 °C, with SMD18's radii for Br and I and at least 2 Å for each metal. Elements past Kr have def2's scalar-relativistic core potentials, and there is no other relativity, no spin–orbit coupling and no counterpoise correction. The second continuum is C-PCM, with 1.2 times the van der Waals radii (1.32 Å for H, and at least 2.4 Å for metals) and no surface tensions. The values in a vacuum are on the same structures. There most ions with two or more negative charges don't bind their last electrons, which only the basis holds in.", "water": "With outer waters, a water molecule's chemical potential is the step from (H₂O)₁₂ to (H₂O)₁₃, by the means of about 16 searches of each. Without them, it's that of one molecule in the continuum, at 55.34 mol/L.", "protons": "With outer waters, the proton's chemical potential is calculated, as the step from (H₂O)₁₂ to H⁺(H₂O)₁₂. Without them it isn't calculated: its hydration free energy is −1112.5 kJ/mol, which Tissandier and colleagues derived from measurements (as given by Kelly, Cramer and Truhlar, J. Phys. Chem. B 111, 408).", "properties": "Charges, spins and Wiberg's bond orders are of ωB97M-V's orbitals in SMD, in intrinsic atomic orbitals that are built on the free atoms' Hartree–Fock orbitals. The frontier levels are that calculation's too, where the lowest empty one is often a diffuse state, and the dipole is about the centre of mass.", "tests": "Of 464 species that were searched again with twice the starts, 13 came out over 14 kJ/mol lower with outer waters, which is 2.5 powers of ten in a constant, and 13 as much higher. The largest fall was 25 kJ/mol. Of 925 searches of outer waters on ions that had several, 1 ended over 25 kJ/mol above their middle one, or the lower of two. Such a stray is left out, but wouldn't be noticed in a complex with a ligand, which nearly always has only one. In 189 reactions with no outer waters, ωB97M-V/def2-QZVPPD was 2.9 kJ/mol from the main method on average (4.2% of their free energies' mean size). In 189 reactions with no outer waters, ωB97M-V by Psi4 was 0.9 kJ/mol from the main method on average (1.3% of their free energies' mean size).", "runs": "The runs below include those on rival forms, whose warnings needn't apply to the forms that are used."}, "results": [{"model": "with 12 outer waters", "equation": "[Ga(C₃H₄N₂)₂(H₂O)₄]³⁺ ⇌ [Ga(C₃H₄N₂)₂(OH)(H₂O)₃]²⁺ + H⁺", "known_error": "Against 183 pKa values of complexes and oxoacids that were measured, or follow from measured constants, ωB97M-V's values with 12 outer waters were 1.6 powers of ten off on average (26% of their mean size), with a mean error of −0.3. The other methods' average misses were: PBE0-D3(BJ) 2.2, r²SCAN-D4 2.6, CCSD(T) 2.1 (on 81). Between like-charged cases that differ only in the ion or the ligand, the 1548 changes were off by 55% of their measured mean size, and 90% of the 1221 of a power of ten or more had the right sign. Within one oxidation state, the 563 changes were off by 80% of their measured mean size, and 85% of the 362 of a power of ten or more had the right sign. The check of ωB97M-V, whose marks were 2 powers of ten, 50% and 85%, was missed. For the 15 with this case's charges, the mean error was −0.6, with a standard deviation of 1.4. For the 4 with this ion, the mean error was +0.5. Too few have this ligand to give an error for those.", "scatter": "Independent searches of one solute's outer waters scatter by about 6 kJ/mol, which here is a standard deviation of about 1.4 in the value.", "pKa": {"ωB97M-V": 4.1, "PBE0-D3(BJ)": 2.7, "r²SCAN-D4": 2.1}, "agreement": "The 3 methods agree in sign, and span 2.0, or 49% of ωB97M-V's value. They share the structures and the model of the water, whose errors aren't in that spread."}, {"model": "with no outer waters", "equation": "[Ga(C₃H₄N₂)₂(H₂O)₄]³⁺ ⇌ [Ga(C₃H₄N₂)₂(OH)(H₂O)₃]²⁺ + H⁺", "known_error": "Against 184 pKa values of complexes and oxoacids that were measured, or follow from measured constants, ωB97M-V's values with no outer waters were 3.7 powers of ten off on average (61% of their mean size), with a mean error of −1.6. The other methods' average misses were: PBE0-D3(BJ) 3.7, r²SCAN-D4 3.6, LC-ωPBE-D3(BJ) 3.8, CCSD(T) 4.3 (on 98). Between like-charged cases that differ only in the ion or the ligand, the 1583 changes were off by 91% of their measured mean size, and 87% of the 1256 of a power of ten or more had the right sign. Within one oxidation state, the 564 changes were off by 118% of their measured mean size, and 85% of the 363 of a power of ten or more had the right sign. The check of ωB97M-V, whose marks were 2 powers of ten, 50% and 85%, was missed. For the 15 with this case's charges, the mean error was −6.8, with a standard deviation of 3.8. For the 4 with this ion, the mean error was −5.2. Too few have this ligand to give an error for those.", "pKa": {"ωB97M-V": -3.6, "PBE0-D3(BJ)": -0.9, "r²SCAN-D4": -2.3, "LC-ωPBE-D3(BJ)": -0.5}, "agreement": "The 4 methods agree in sign, and span 3.1, or 86% of ωB97M-V's value. They share the structures and the model of the water, whose errors aren't in that spread.", "in_another_continuum": {"ωB97M-V in C-PCM": -9.1}}], "free_energy's_parts_kJ_per_mol": {"ωB97M-V energy in a vacuum": 240.5, "ωB97M-V SMD solvation": 907.1, "the protons' cited hydration": -1112.5, "B3LYP-D4 nuclear motion, with spin and symmetry": -55.4, "total with no outer waters": -20.3, "ωB97M-V change to the model with outer waters": 43.6, "total with 12 outer waters": 23.2}, "species": [{"species": "[Ga(C₃H₄N₂)₂(H₂O)₄]³⁺", "spin": "singlet", "coordination_number": 6, "shape": "octahedral", "opposite_each_other": ["H₂O and H₂O", "H₂O and ring N of C₃H₄N₂", "H₂O and ring N of C₃H₄N₂"], "bonds_to_the_centre": [{"donor": "ring N of C₃H₄N₂", "B3LYP-D4_lengths_Å": [1.998, 2.001], "ωB97M-V_bond_orders": [0.49, 0.49]}, {"donor": "H₂O", "B3LYP-D4_lengths_Å": [2.016, 2.037, 2.043, 2.044], "ωB97M-V_bond_orders": [0.39, 0.38, 0.37, 0.37]}], "ωB97M-V_charges_e": {"Ga": 1.32, "C₃H₄N₂, on average": 0.35, "H₂O, on average": 0.25}, "the_ligands'_movable_protons_are_on": {"ring N": 2}, "most_positive_proton": {"on": "O", "ωB97M-V_charge_e": 0.456, "B3LYP-D4_bond_length_Å": 0.974}, "ωB97M-V_levels_eV": {"highest filled": -10.292, "lowest empty": 0.237}, "ωB97M-V_dipole_D": 15.0, "ωB97M-V_SMD_solvation_energy_kJ_per_mol": -1709.6, "B3LYP-D4_zero_point_energy_kJ_per_mol": 653.6, "symmetry_number": 2, "searched": {"relaxations by the learned potential": 220, "constitutions ranked by DFT": 6, "forms that DFT began to relax": 5}, "B3LYP-D4_harmonic_wavenumbers_cm⁻¹": "27 52 58 60 69 106 116 141 168 171 183 189 200 204 216 224 228 236 252 255 276 342 364 390 407 448 457 470 493 596 598 632 634 677 682 709 728 730 737 790 793 908 912 922 922 948 950 968 969 1059 1066 1078 1082 1140 1144 1212 1217 1293 1296 1398 1399 1449 1450 1535 1537 1564 1565 1588 1590 1592 1596 3270 3271 3278 3281 3287 3289 3568 3569 3710 3712 3715 3719 3786 3787 3788 3791", "B3LYP-D4_atoms_Å": "Ga 0.000 0.000 0.000; C -3.607 1.162 1.674; C -3.022 0.698 2.850; C -1.749 0.252 2.473; N -1.577 0.436 1.152; N -2.714 0.988 0.686; H -4.583 1.599 1.472; H -3.459 0.684 3.844; H -0.958 -0.185 3.077; C 1.883 -2.283 2.884; C 2.472 -1.071 3.238; C 1.957 -0.136 2.332; N 1.111 -0.747 1.484; N 1.079 -2.047 1.835; H 1.978 -3.285 3.298; H 3.179 -0.892 4.043; H 2.142 0.931 2.244; O 0.780 1.846 0.216; O -1.053 0.689 -1.610; O 1.524 -0.362 -1.302; O -0.720 -1.870 -0.399; H -0.446 -2.282 -1.238; H 2.135 -1.090 -1.088; H -0.672 1.444 -2.093; H 1.453 2.123 -0.430; H -2.801 1.214 -0.305; H -1.676 -2.026 -0.306; H 0.491 -2.701 1.318; H 0.169 2.595 0.334; H 1.300 -0.448 -2.246; H -1.324 0.033 -2.277", "its_clusters_with_outer_waters": [{"hydrogen_bonds_given_to_the_outer_waters": 8, "hydrogen_bonds_taken_from_them": 1, "ωB97M-V_charge_on_them_e": 0.75, "B3LYP-D4_bonds_to_the_centre_Å": {"ring N of C₃H₄N₂": [2.032, 2.045], "H₂O": [2.003, 2.004, 2.011, 2.015]}, "ωB97M-V_chemical_potential_less_that_with_no_outer_waters_kJ_per_mol": -77.0}], "the_first_cluster's_B3LYP-D4_atoms_Å": "Ga 0.000 0.000 0.000; C -3.808 0.399 1.656; C -3.175 0.057 2.848; C -1.826 -0.121 2.505; N -1.658 0.100 1.194; N -2.865 0.416 0.698; H -4.845 0.628 1.423; H -3.628 -0.048 3.830; H -0.979 -0.391 3.131; C 2.119 -2.194 2.821; C 2.649 -0.958 3.184; C 2.019 -0.031 2.341; N 1.168 -0.667 1.523; N 1.241 -1.973 1.829; H 2.301 -3.200 3.194; H 3.387 -0.758 3.957; H 2.132 1.048 2.279; O 0.423 1.901 0.502; O -1.152 0.605 -1.523; O 1.593 -0.035 -1.233; O -0.441 -1.912 -0.409; H 0.040 -2.354 -1.169; H 2.376 -0.597 -0.928; H -0.946 1.504 -1.903; H 1.089 2.321 -0.099; H -2.958 0.603 -0.300; H -1.412 -2.131 -0.514; H 0.673 -2.637 1.302; H -0.371 2.515 0.480; H 1.405 -0.283 -2.183; H -1.292 -0.019 -2.295; O -0.559 3.057 -2.391; H -0.718 3.324 -3.309; H 0.414 3.098 -2.250; O 1.107 -0.777 -3.740; H 1.615 -0.440 -4.494; H 0.151 -0.659 -3.951; O -2.976 -2.580 -0.804; H -3.416 -3.092 -0.110; H -3.628 -1.889 -1.098; O -3.971 0.482 -4.122; H -4.539 0.314 -4.891; H -3.881 1.448 -4.081; O 0.687 -3.186 -2.445; H 0.975 -2.451 -3.029; H -0.173 -3.493 -2.813; O -1.588 -0.833 -3.695; H -1.785 -1.794 -3.593; H -2.420 -0.402 -3.994; O -4.761 -0.797 -1.763; H -4.505 -0.296 -2.569; H -5.161 -0.145 -1.168; O 2.033 2.729 -1.503; H 2.236 1.779 -1.619; H 2.880 3.200 -1.495; O -1.554 3.624 0.147; H -2.450 3.283 0.294; H -1.416 3.582 -0.825; O -1.946 -3.517 -3.153; H -2.476 -4.145 -3.666; H -2.425 -3.368 -2.303; O 2.676 -4.032 -0.736; H 2.277 -4.372 0.079; H 1.919 -3.850 -1.338; O 3.634 -1.496 -0.495; H 3.327 -2.440 -0.504; H 3.904 -1.321 0.420"}, {"species": "[Ga(C₃H₄N₂)₂(OH)(H₂O)₃]²⁺", "spin": "singlet", "coordination_number": 6, "shape": "octahedral", "opposite_each_other": ["H₂O and OH", "H₂O and ring N of C₃H₄N₂", "H₂O and ring N of C₃H₄N₂"], "bonds_to_the_centre": [{"donor": "ring N of C₃H₄N₂", "B3LYP-D4_lengths_Å": [2.022, 2.036], "ωB97M-V_bond_orders": [0.46, 0.46]}, {"donor": "OH", "B3LYP-D4_lengths_Å": [1.873], "ωB97M-V_bond_orders": [0.63]}, {"donor": "H₂O", "B3LYP-D4_lengths_Å": [2.079, 2.09, 2.094], "ωB97M-V_bond_orders": [0.34, 0.33, 0.34]}], "ωB97M-V_charges_e": {"Ga": 1.27, "C₃H₄N₂, on average": 0.31, "H₂O, on average": 0.22, "OH": -0.56}, "the_ligands'_movable_protons_are_on": {"ring N": 2}, "most_positive_proton": {"on": "O", "ωB97M-V_charge_e": 0.447, "B3LYP-D4_bond_length_Å": 0.973}, "ωB97M-V_levels_eV": {"highest filled": -10.114, "lowest empty": 0.382}, "ωB97M-V_dipole_D": 9.7, "ωB97M-V_SMD_solvation_energy_kJ_per_mol": -802.5, "B3LYP-D4_zero_point_energy_kJ_per_mol": 618.5, "symmetry_number": 1, "searched": {"relaxations by the learned potential": 220, "constitutions ranked by DFT": 13, "forms that DFT began to relax": 9}, "other_forms": [{"form": "[Ga(C₃H₄N₂)₂(OH)(H₂O)₂]²⁺", "spin": "singlet", "shape": "trigonal bipyramidal", "donors": {"ring N of C₃H₄N₂": 2, "H₂O": 2, "OH": 1}, "the_ligands'_movable_protons_are_on": {"ring N": 2}, "free_energy_above_it_with_no_outer_waters_kJ_per_mol": {"ωB97M-V": 13.0, "PBE0-D3(BJ)": 8.8, "r²SCAN-D4": 14.9, "LC-ωPBE-D3(BJ)": 7.2}}], "B3LYP-D4_harmonic_wavenumbers_cm⁻¹": "37 45 60 68 83 92 110 147 153 167 169 187 193 201 204 215 217 220 237 261 265 304 320 369 463 476 493 564 601 615 637 654 662 669 678 689 708 788 791 829 903 906 922 923 944 947 962 967 1052 1062 1069 1078 1129 1141 1209 1213 1279 1293 1400 1402 1444 1447 1528 1528 1559 1565 1576 1577 1588 3268 3268 3276 3278 3285 3286 3511 3568 3723 3728 3732 3801 3801 3807 3815", "B3LYP-D4_atoms_Å": "Ga 0.000 0.000 0.000; C 3.485 0.900 -1.988; C 2.954 2.179 -2.149; C 1.688 2.127 -1.549; N 1.471 0.898 -1.058; N 2.569 0.170 -1.332; H 4.436 0.466 -2.290; H 3.422 3.030 -2.636; H 0.932 2.900 -1.440; C 0.590 1.066 3.993; C 1.742 1.670 3.497; C 1.710 1.436 2.114; N 0.609 0.736 1.797; N -0.055 0.521 2.947; H 0.188 0.986 5.001; H 2.501 2.207 4.060; H 2.414 1.733 1.341; O -1.121 1.738 -0.214; O -1.695 -0.743 0.973; O 0.845 -1.672 0.011; O -1.000 -0.474 -1.777; H 2.586 -0.808 -1.032; H -0.933 0.001 2.933; H -1.870 1.673 -0.832; H -1.466 2.147 0.598; H -1.772 -1.712 0.935; H -2.559 -0.383 0.709; H 1.197 -1.884 0.887; H -0.459 -0.402 -2.583; H -1.375 -1.371 -1.788", "its_clusters_with_outer_waters": [{"hydrogen_bonds_given_to_the_outer_waters": 7, "hydrogen_bonds_taken_from_them": 2, "ωB97M-V_charge_on_them_e": 0.42, "B3LYP-D4_bonds_to_the_centre_Å": {"ring N of C₃H₄N₂": [2.057, 2.069], "OH": [1.931], "H₂O": [2.019, 2.036, 2.039]}, "ωB97M-V_chemical_potential_less_that_with_no_outer_waters_kJ_per_mol": -40.5}], "the_first_cluster's_B3LYP-D4_atoms_Å": "Ga 0.000 0.000 0.000; C 4.105 0.900 -0.022; C 3.844 1.274 -1.338; C 2.476 1.027 -1.515; N 1.948 0.537 -0.384; N 2.951 0.464 0.511; H 5.021 0.912 0.567; H 4.548 1.670 -2.065; H 1.849 1.176 -2.391; C -0.845 2.255 3.432; C 0.193 3.072 2.992; C 0.636 2.483 1.796; N -0.085 1.387 1.534; N -0.973 1.263 2.532; H -1.492 2.308 4.304; H 0.575 3.970 3.471; H 1.427 2.797 1.120; O -0.636 1.480 -1.245; O -1.932 -0.410 0.419; O 0.542 -1.468 1.132; O 0.085 -1.143 -1.686; H 2.776 0.127 1.479; H -1.657 0.507 2.501; H -1.282 1.199 -1.948; H -1.111 2.209 -0.756; H -2.236 -1.359 0.445; H -2.671 0.158 0.049; H -0.226 -1.873 1.560; H -0.659 -1.321 -2.324; H 0.533 -2.007 -1.512; O -2.797 -2.911 0.512; H -3.058 -3.227 1.390; H -2.193 -3.606 0.127; O -1.742 -1.718 -3.549; H -1.288 -1.810 -4.400; H -2.146 -2.611 -3.353; O -2.587 0.784 -2.981; H -2.707 1.311 -3.785; H -2.398 -0.140 -3.277; O -1.196 -4.673 -0.720; H -0.277 -4.318 -0.690; H -1.160 -5.589 -0.354; O -2.230 3.301 -0.074; H -2.970 2.653 -0.088; H -2.080 3.503 0.862; O -6.209 -0.270 -0.345; H -5.762 -1.082 -0.684; H -6.464 -0.481 0.566; O 1.199 -3.344 -0.594; H 1.092 -2.716 0.180; H 2.128 -3.616 -0.620; O -4.616 -2.264 -1.443; H -4.124 -1.603 -1.956; H -4.015 -2.485 -0.691; O -1.223 -7.231 0.306; H -0.806 -7.889 -0.273; H -0.750 -7.317 1.149; O -2.821 -4.078 -2.873; H -3.607 -3.701 -2.432; H -2.230 -4.355 -2.131; O -3.845 1.127 -0.570; H -3.603 1.022 -1.518; H -4.737 0.717 -0.457; O 2.210 -0.595 3.008; H 1.497 -0.972 2.418; H 1.769 0.090 3.533"}], "run_times": ["a search by a learned potential (OrbMol-v2, with a cheap continuum), with single points and forces by B3LYP-D4 in C-PCM water in PySCF, 2 runs (30 to 31 atoms): 666 to 730 s each on 16 vCPUs (AMD EPYC).", "relaxation of the likeliest forms by B3LYP-D4 in C-PCM water, in PySCF, 2 runs (30 to 31 atoms): 431 to 951 s each on 16 vCPUs (AMD EPYC).", "a search by a learned potential (OrbMol-v2, with a cheap continuum), with single points by B3LYP-D4 in C-PCM water in PySCF (3 atoms): 18 s on 8 vCPUs (AMD EPYC).", "relaxation of the likeliest forms by B3LYP-D4 in C-PCM water, in PySCF (3 atoms): 17 s on 4 vCPUs (AMD EPYC).", "vibrations by B3LYP-D4 in C-PCM water, in PySCF (3 atoms): 5 s on 4 vCPUs (AMD EPYC).", "def2-TZVPD single points in PySCF, in four functionals in SMD water, and in ωB97M-V also in C-PCM and a vacuum (3 atoms): 11 s on 4 vCPUs (AMD EPYC).", "def2-TZVPD single points in PySCF, in four functionals in SMD water, and in ωB97M-V also in C-PCM and a vacuum, 6 runs (27 to 31 atoms): 715 to 1,271 s each on 8 vCPUs (AMD EPYC, Intel Xeon).", "vibrations by B3LYP-D4 in C-PCM water, in PySCF, 3 runs (27 to 31 atoms): 1,021 to 1,769 s each on 16 vCPUs (AMD EPYC).", "a search of outer waters by a learned potential (OrbMol-v2, with a cheap continuum), 2 runs (66 to 67 atoms): 1,633 to 2,559 s each on 32 vCPUs (AMD EPYC).", "relaxation with outer waters by B3LYP-D4 in C-PCM water, in PySCF, 2 runs (66 to 67 atoms): 1,010 to 1,338 s each on 32 vCPUs (Intel Xeon).", "vibrations with outer waters by B3LYP-D4 in C-PCM water, in PySCF, 8 runs (66 to 67 atoms): 3,454 to 5,099 s each on 32 vCPUs (AMD EPYC, Intel Xeon).", "def2-TZVPD single points in PySCF, in three functionals in SMD water, 2 runs (66 to 67 atoms): 1,347 to 1,472 s each on 32 vCPUs (AMD EPYC)."]}